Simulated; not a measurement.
{"formula": "ZrSnGe", "space_group": "Cmcm", "property": "optical response and colour of a metal", "method": {"name": "r²SCAN", "program": "dft", "known_error": "In our tests on 21 metals, its reflectance near 633 nm missed the measured one by 4 percentage points in the median, but by 19 to 28 in copper, TiN and AuAl₂, and in an earlier test by 38 in VN."}, "notes": ["The spectrum is that of independent particles, without local fields or spin–orbit coupling. The free electrons' damping isn't calculated, but taken as 0.1 eV. The transitions between bands are smeared by 0.1 eV, and their lifetimes, which would smooth peaks and dips, are left out.", "A reflectance is a flat surface's at normal incidence, and the colour is that of its mirror reflection in daylight. They and ε are means over polarisations. The film is free-standing and has that mean ε, and the sunlight is AM1.5G. The sphere is far smaller than the wavelength, and a value for a range is a mean over photon energy. The dip is the lowest clear local minimum from 390 to 750 nm, and its place is only rough.", "The lowest plasmon is taken as the first energy at which ε₁ rises through zero with an ε₂ under 2, or under 5 if that zero is sharp. The strongest peak of energy loss can lie far higher. Over 8 eV ε₁ often grazes zero, so the plasmon can be many eV wide, and another zero could have counted. Its energy hasn't been tested against measurement.", "The remaining notes are on the crystal's structure and ground state.", "r²SCAN puts grey tin, the reference for Sn, about 0.1 eV per atom too far below white tin, the metal (against the real difference in Mehl et al., arXiv:2010.07168). So a metal's formation energy can be about 0.1 eV too high for each Sn atom, as our fit to measured intermetallics also finds, with a wide scatter. That changes its energy above the hull only where elemental Sn is a competing phase."], "structure": {"cell": {"a": 4.026, "b": 15.438, "c": 3.979}, "sites": [["Zr", "4c", 0, 0.0969, 0.25], ["Sn", "4c", 0, 0.7497, 0.25], ["Ge", "4c", 0, 0.4429, 0.25]], "relaxed_in": "r²SCAN", "starting_structure": "a calculated one from the Alexandria database"}, "values": {"unscreened_plasma_energy_of_free_electrons_eV": 3.09, "least_unscreened_plasma_energy_over_polarisations_eV": 1.73, "polarisation_of_plasmon_and_onset": "along c", "lowest_plasmon_eV": 16.38, "interband_onset_eV": null, "reflectance_percent": {"450 nm": 55, "550 nm": 58, "633 nm": 56, "650 nm": 55}, "permittivity_at_633_nm": {"ε1": 12, "ε2": 30}, "dip_in_reflectance": {"wavelength_nm": 700, "reflectance_percent": 54}, "interband_ε2": {"0.5 eV": 64, "0.75 eV": 43, "1 eV": 31, "1.25 eV": 30, "1.5 eV": 28, "2 eV": 30, "3 eV": 22, "5 eV": 13}, "colour_CIELAB": {"L*": 80, "a*": -2, "b*": 2, "C*": 3}, "sunlight_absorbed_by_an_opaque_piece_percent": 42, "daylight_through_a_10_nm_film_percent": 14, "width_of_hyperbolic_range_eV": 0.0, "absorption_of_a_small_sphere_in_water_um2_per_um3": {"400 to 700 nm": 9.7, "700 to 1350 nm": 4.1}, "mean_interband_ε2_from_800_to_2500_nm": 37}, "ground_state": {"method": "r²SCAN", "program": "dft", "energy_above_hull_meV_per_atom": 99, "magnetic_order": "none"}, "notes_on_the_results": {"notes": ["The free electrons' plasma energy is 3.09 eV (3.6 along a, 1.7 along b and 3.6 along c). The plasmon is given for light polarised along c, where the crystal conducts best. That polarisation's ε₁ first rises through zero at 0.97 eV, but with an ε₂ of 34 that is too damped to count as a plasmon. The lowest zero that is sharp, or has little loss, is the plasmon at 16.38 eV.", "For light polarised along c, the ε₂ of the transitions between bands is already over 1 at 0.3 eV, the lowest energy that is looked at, so no onset is given. A clear window, in which it stays under 1 just above the plasmon, is looked for only where the plasmon lies under 5 eV.", "At 633 nm, depending on the polarisation, it reflects 58% along a, 56% along b and 54% along c, a contrast of 5 points by the unrounded values.", "The absorption of a small sphere of it in water has no strong, clear peak between 0.5 and 5 eV, but rises to 39 μm² per μm³ by 5 eV. The sphere's plasmon needs ε₁ near −3.5 and a small ε₂.", "From 2.16 eV to 3.29 eV, ε₁ is negative for one polarisation and positive for another, and that is the widest of several such stretches. But to count as hyperbolic it has to be larger in size than ε₂ in both, and no such range is 0.05 eV wide. Within that stretch it comes nearest at 2.94 eV, where ε is 0.87 + 20i along a, −4.3 + 23i along b and 4.5 + 24i along c."]}, "run_times": {"this_property": ["r²SCAN single point with independent-particle optics (6 atoms, 512 k-points, 256-point k-mesh for the optics, 87 bands, k·p interpolation between the k-points): 40 s on 4 vCPUs (AMD EPYC)."]}}